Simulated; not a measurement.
{"formula": "Ni4CoFeS8", "space_group": "F-43m", "property": "optical response and colour of a metal", "method": {"name": "r²SCAN", "program": "dft", "known_error": "In our tests on 21 metals, its reflectance near 633 nm missed the measured one by 4 percentage points in the median, but by 19 to 28 in copper, TiN and AuAl₂, and in an earlier test by 38 in VN."}, "notes": ["The spectrum is that of independent particles, without local fields or spin–orbit coupling. The free electrons' damping isn't calculated, but taken as 0.1 eV. The transitions between bands are smeared by 0.1 eV, and their lifetimes, which would smooth peaks and dips, are left out.", "A reflectance is a flat surface's at normal incidence, and the colour is that of its mirror reflection in daylight. They and ε are means over polarisations. The film is free-standing and has that mean ε, and the sunlight is AM1.5G. The sphere is far smaller than the wavelength, and a value for a range is a mean over photon energy.", "These are the figures of the magnetic order that is given, and can change much with that order. The plasma energy and colour can be far off if the moments are false.", "The lowest plasmon is taken as the first energy at which ε₁ rises through zero with an ε₂ under 2, or under 5 if that zero is sharp. The strongest peak of energy loss can lie far higher. Over 8 eV ε₁ often grazes zero, so the plasmon can be many eV wide, and another zero could have counted. Its energy hasn't been tested against measurement.", "The remaining notes are on the crystal's structure and ground state.", "Without a U, r²SCAN can turn an insulating sulfide or selenide with moments into a metal, as r²SCAN did GaV₄S₈ in our tests, though most such metals had no gap in HSE06 either.", "r²SCAN can give a metal moments that are too large, or that the real one lacks, and can choose the wrong order."], "values": {"unscreened_plasma_energy_of_free_electrons_eV": 2.33, "lowest_plasmon_eV": 21.45, "interband_onset_eV": null, "reflectance_percent": {"450 nm": 43, "550 nm": 48, "633 nm": 49, "650 nm": 48}, "permittivity_at_633_nm": {"ε1": 4.8, "ε2": 18}, "interband_ε2": {"0.5 eV": 25, "0.75 eV": 16, "1 eV": 24, "1.25 eV": 14, "1.5 eV": 16, "2 eV": 18, "3 eV": 9.7, "5 eV": 2.7}, "colour_CIELAB": {"L*": 75, "a*": -3, "b*": 5, "C*": 5}, "sunlight_absorbed_by_an_opaque_piece_percent": 53, "daylight_through_a_10_nm_film_percent": 27, "absorption_of_a_small_sphere_in_water_um2_per_um3": {"400 to 700 nm": 18, "700 to 1350 nm": 5.9}, "mean_interband_ε2_from_800_to_2500_nm": 19}, "structure": {"cell": {"a": 9.57}, "sites": [["Ni", "16e", 0.6252, 0.6252, 0.6252], ["Co", "4a", 0, 0, 0], ["Fe", "4c", 0.25, 0.25, 0.25], ["S", "16e", 0.3838, 0.3838, 0.3838], ["S", "16e", 0.8669, 0.8669, 0.8669]], "relaxed_in": "r²SCAN", "starting_structure": "a calculated one from the Alexandria database"}, "ground_state": {"method": "r²SCAN", "program": "dft", "energy_above_hull_meV_per_atom": 25, "magnetic_order": "ferrimagnetic"}, "notes_on_the_results": {"notes": ["The mean ε₁ first rises through zero at 0.64 eV, but with an ε₂ of 23 that is too damped to count as a plasmon. The lowest zero that is sharp, or has little loss, is the plasmon at 21.45 eV.", "The mean ε₂ of the transitions between bands is already over 1 at 0.3 eV, the lowest energy that is looked at, so no onset is given. A clear window, in which it stays under 1 just above the plasmon, is looked for only where the plasmon lies under 5 eV.", "Between 0.5 and 5 eV, a small sphere of it in water absorbs with its most prominent peak at 4.72 eV, where its cross-section for each volume is 105 μm² per μm³ and ε is −1.5 + 3.7i. The sphere's plasmon needs ε₁ near −3.5 and a small ε₂."]}, "run_times": {"this_property": ["r²SCAN single point with independent-particle optics (14 atoms, 432 k-points, 175 bands, k·p interpolation between the k-points, spin-polarised): 3.1 min on 4 vCPUs (AMD EPYC)."]}}